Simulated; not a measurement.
{"formula": "CdTe", "space_group": "F-43m", "property": "the band gap in LAK, TASK, mTASK or HLE17, semilocal stand-ins for a hybrid", "method": {"name": "a meta-GGA made for gaps, starting from the crystal as relaxed in r²SCAN+rVV10", "program": "VASP 6.6.1", "settings": {"functional": "mTASK"}, "run_in": "mTASK", "in_general": "Each meta-GGA is self-consistent on the ground state's structure and magnetic order, without spin–orbit coupling. In our tests against measured gaps, mean errors for s–p semiconductors and wide-gap insulators were: TASK +0.1 and −0.5 eV, mTASK +0.4 and +0.5, LAK −0.2 and −2.4, HLE17 −0.3 and −1.7, and r²SCAN −0.6 and −2.5. All were low for oxides with empty d shells, and TASK averaged −0.7 in oxides and fluorides. VASP gives the levels, and our own scripts find the band edges. Any check in GPAW calls Libxc through a wrapper of our own for LAK and HLE17, and makes some of its PAW files afresh."}, "structure": {"cell": {"a": 6.52}, "sites": [["Cd", "4a", 0, 0, 0], ["Te", "4c", 0.25, 0.25, 0.25]], "relaxed_in": "r²SCAN+rVV10", "starting_structure": "a measured one from the Crystallography Open Database"}, "values": {"band_gap_in_mTASK_in_eV": 2.27, "excess_of_the_least_direct_gap_over_the_band_gap_in_mTASK_in_eV": 0}, "notes_on_the_results": {"notes": ["Band gap in mTASK, by VASP, on the structure that r²SCAN+rVV10 gave: 2.27 eV, direct, at Γ.", "Band gap in r²SCAN+rVV10 itself, by our DFT code in the ground state: 1.17 eV, direct, at Γ."]}, "run_times": {"this_calculation": ["VASP, mTASK ground state and band-edge search (2 atoms, 5×5×5 k-mesh): 47 s on 16 vCPUs (AMD EPYC)."]}}